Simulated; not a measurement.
{"defect": "interstitial O", "place": "9.4 Å from the electrode's outer plane at interface 2, in the amorphous HfO₂", "stack": "amorphous HfO₂ between TiN(001) electrodes with 5.2 more O per nm²", "series": ["Interstitial O, in a stack of amorphous HfO₂ between TiN(001) electrodes with 5.2 more O per nm², by its depth", "Interstitials in the middle of the oxide, in a stack of amorphous HfO₂ between TiN(001) electrodes with 5.2 more O per nm², by the element", "Interstitial O in the middle of the oxide, for amorphous HfO₂ between electrodes, by the electrode"], "model": "The clean cell has 301 atoms and an area of 116 Å², with sides of 10.8 and 10.8 Å. It repeats the electrode and the oxide with no vacuum, so it's a shorted capacitor with two interfaces, whose outer planes of metal are 20.0 Å apart. The electrode is 5 atomic planes of rock-salt TiN(001). It has r²SCAN's lattice. The oxide has 6 O atoms beyond its formula for each interface. So thin a glass lies partly in layers along the electrodes. In r²SCAN this glass's bands lie about 0.3 eV higher in its middle than near its faces, which a charged defect feels, and which the given edges average out. The learned potential PET-MAD melted the oxide and cooled it over 19 ps to its bulk's density, with springs that kept the electrode whole and the layers from mixing. r²SCAN took the lowest of 3 such stacks, tried 14 local disturbances on it (none of the last round lowered it by over 0.06 eV), and relaxed its atoms and period. It is one model, and a real interface has many structures. A barrier comes from a straight line through the oxide's inner potentials, extended towards the metal, though in a glass they can bend. ", "method": "Plane-wave PAW DFT, with waves that fade out about a cutoff of 510 eV and end at 561, a shifted 2×2×1 k-mesh and 0.2 eV of Gaussian smearing, extrapolated to none. The meta-GGA r²SCAN and the screened hybrid HSE06 each relaxed all the atoms, and the meta-GGA LAK is a single point on r²SCAN's structures. Each functional's last run had a search for lower electronic states, and a free spin unless a note says otherwise. A hybrid gives the oxide the widest gap of these, and is the least suited to the metal. The learned potential PET-MAD relaxed 26 starts at this site. r²SCAN relaxed 4 of the resulting forms, and then the lowest with its ions moved as for a higher and a lower charge. HSE06 began from r²SCAN's lowest, from any near rival of another charge, and with those moves if a level lay near the Fermi level. Before r²SCAN's lowest form was chosen, another learned potential relaxed 64 distortions of the best so far, and r²SCAN relaxed 3 of the new forms that it gave. The lattice is the clean stack's. Every formation energy includes r²SCAN's step to a 4×4×1 mesh, which is −0.11 eV. The oxide's band edges are its bulk's in the same functional, lined up by the potential at its inner atoms. A glass's lie in the tails of its bands. The cell is neutral, so any charge on the defect comes from the electrodes, whose Fermi level sets it. Every value is for this cell's 8.6 × 10¹³ defects per cm², with no correction to a lone defect. Inside the oxide that density favours smaller charges, lowers a positive defect's levels and raises a negative one's. No value has vibrations or temperature.", "known_errors": "Against 10 measured barriers for electrons, in stacks with stoichiometric interfaces, HSE06 was 1.34 eV off on average (42% of their size), mostly too low. That failed our check, as it did no better between like cases than predicting no change. Against 8 measured barriers for electrons, in stacks with oxidised interfaces, HSE06 was 0.80 eV off on average (25% of their size), mostly too low. That failed our check, as it did no better between like cases than predicting no change. A defect's shift of the barrier had the measured sign in 9 of 9 cases in HSE06, as a median over sites, though 7 of those medians were under 0.1 eV. No formation energy or size of a shift was checked. Where this model's barriers differ from a real gate's, a defect inside the oxide can take another charge there, and its energy differs by about its charge times that. In r²SCAN, doubling the cell's area (at one k-point) lowered the formation energies of charged defects inside the oxide by 0.07 to 0.21 eV in HfO₂ (four cases, averaging 3.5% of their mean size) and by 0.4 to 0.5 eV in SiO₂ (three, 23%). It moved two in amorphous Al₂O₃ by −0.1 and +0.7 eV, the second of which had rebuilt the small cell's glass, and two at an interface by up to 0.06 eV. A harder search, from other random starts, agreed within 0.02 eV in 22 of 23 sampled cases, and lowered one O vacancy in a glass by 1.4 eV (23%). Both used only PET-MAD. Further starts from another learned potential lowered 5 of 50 cases by over 0.1 eV, by a median of 0.4 eV (19%) and up to 4.8, and the method says whether this case had those. No search annealed, so a lower form can still be missed, above all in a glass.", "notes": ["In HSE06 and r²SCAN the bonding also changed over 5 Å from the defect (5 bonds), which is particular to this model, and the bands' shifts include that dipole. Atoms there moved by up to 0.9 Å, so in another cell the energy could differ by half an eV or more.", "By a continuum model that is good to about a factor of two, with a charge of −2 its periodic copies raise the formation energy by roughly 0.2 eV, against a lone defect's between the same electrodes.", "Only places within 3 to 4 Å of one void were tried, and in a glass a search from 1 Å away has ended half an eV apart."], "conventions": "A formation energy exchanges atoms with O₂ molecules. Edges and peaks count from the Fermi level, and the near atoms' places from the defect, with z rising through the oxide from interface 1 to 2. The barrier runs from the Fermi level to the oxide's conduction edge, and HSE06's is for its own relaxed stack. The bands' shift fades towards a far electrode because the two are shorted. A peak is one in the density of Kohn–Sham states on the oxide's atoms near the defect, between −5 and +2.8 eV, and isn't a charge transition level. An orbital of both spins that lay wholly on those atoms would count as two states. The defect's charge state counts from the clean site, and is inferred from the count of electrons, the spin and the electrode's gain of Bader electrons, where those agree. Other charge states are given if they were found within 0.7 eV in r²SCAN, or 0.35 in HSE06. The electrode's gain is a tenth to four fifths of the charge, since the oxide's polarisation offsets part of it, and its outer layer can take part.", "formation_energy_eV": {"HSE06": -0.6, "LAK": -0.91, "r²SCAN": -0.85}, "inferred_charge_state": {"HSE06": "−2", "LAK": "−2", "r²SCAN": "−2"}, "electron_barrier_of_the_clean_interface_eV": {"HSE06": 2.9, "LAK": 2.66, "r²SCAN": 2.6}, "agreement_of_the_functionals": {"formation_energy": "the same sign in all, with a spread of 0.31 eV, or 39% of its mean size"}, "relaxed_structure": {"HSE06": {"bonds_angstrom": {"O302": {"Hf139": 2.12, "Hf245": 2.12, "Hf240": 2.29, "Hf284": 2.37}}, "new_bonds_between_host_atoms_angstrom": {"O140–Hf254": 2.7, "O148–Hf267": 2.49, "O152–Hf256": 2.12, "Hf159–O175": 2.14, "Hf168–O259": 2.29, "Hf208–O231": 2.77, "O234–Hf267": 2.41}, "broken_bonds_angstrom": {"O152–Hf218": 3.5, "O152–Hf279": 3.24, "Hf168–O289": 2.94, "O175–Hf273": 3.24, "Hf200–O217": 3.01, "Hf269–O274": 3.05}, "largest_move_of_a_host_atom_angstrom": {"within 5 Å": 1.15, "beyond": 0.88}, "near_atoms_angstrom": {"O302": [0.0, 0.0, 0.0], "Hf139": [-0.07, -1.25, 1.72], "Hf245": [0.83, -1.35, -1.41], "Hf240": [2.01, 1.05, 0.3], "O178": [0.31, 2.34, -0.03], "Hf284": [-1.59, 1.6, 0.73], "O234": [1.52, 0.7, -1.78], "O143": [-1.88, -0.24, 1.57], "O151": [-0.2, -2.48, 0.07], "O172": [2.06, -1.35, 0.43], "O241": [1.05, 0.46, 2.27], "O138": [-1.89, 1.52, -1.38], "Hf288": [-0.08, 2.17, -2.22], "O227": [-2.95, -1.96, -0.46], "O246": [-0.07, -1.74, -3.27], "O242": [3.76, 0.06, -0.74], "O263": [1.05, -2.9, 2.37]}}, "r²SCAN": {"bonds_angstrom": {"O302": {"Hf245": 2.12, "Hf139": 2.13, "Hf240": 2.31, "Hf284": 2.35}}, "new_bonds_between_host_atoms_angstrom": {"O140–Hf254": 2.68, "O148–Hf267": 2.52, "O152–Hf256": 2.12, "Hf159–O175": 2.14, "Hf168–O259": 2.3, "Hf208–O231": 2.7, "O234–Hf267": 2.42}, "broken_bonds_angstrom": {"O152–Hf218": 3.5, "O152–Hf279": 3.23, "Hf168–O289": 2.86, "O175–Hf273": 3.21, "Hf200–O217": 3.0, "Hf269–O274": 3.02}, "largest_move_of_a_host_atom_angstrom": {"within 5 Å": 1.11, "beyond": 0.81}}}, "other_minima_without_the_electronic_search": {"HSE06": [{"eV_higher": 0.68, "bonded_to": "four Hf"}], "r²SCAN": [{"eV_higher": 0.22, "bonded_to": "two Hf"}, {"eV_higher": 0.34, "bonded_to": "three Hf"}, {"eV_higher": 0.62, "bonded_to": "four Hf"}, {"eV_higher": 1.58, "bonded_to": "two Hf and one O"}, {"eV_higher": 1.91, "bonded_to": "one Hf and one O"}]}, "electrons": {"HSE06": {"oxide_edges_nearest_the_defect_in_the_clean_stack_eV": {"valence": -2.75, "conduction": 2.81}, "those_edges_as_the_layer_of_defects_shifts_them_eV": {"valence": -2.25, "conduction": 3.3}, "peaks_that_it_adds_in_that_gap": "none found", "bader_electrons_gained_by_the_electrode": -0.64, "bader_charges": {"O302": -1.36, "Hf139": 2.77, "Hf245": 2.76, "Hf240": 2.76, "Hf284": 2.78}, "their_changes_from_the_clean_stack": {"Hf139": 0.04, "Hf245": 0.0, "Hf240": -0.02, "Hf284": 0.02}, "spin_on_the_near_atoms_muB": 0.0, "shift_of_the_oxide's_bands_eV_by_distance_from_that_interface": {"4 Å": 0.21, "7 Å": 0.32, "10 Å": 0.41, "13 Å": 0.35, "16 Å": 0.23}}, "LAK": {"oxide_edges_nearest_the_defect_in_the_clean_stack_eV": {"valence": -2.02, "conduction": 2.56}, "those_edges_as_the_layer_of_defects_shifts_them_eV": {"valence": -1.49, "conduction": 3.09}, "peaks_that_it_adds_in_that_gap": "none found", "bader_electrons_gained_by_the_electrode": -0.64, "bader_charges": {"O302": -1.36, "Hf245": 2.76, "Hf139": 2.77, "Hf240": 2.76, "Hf284": 2.78}, "their_changes_from_the_clean_stack": {"Hf245": 0.0, "Hf139": 0.04, "Hf240": -0.02, "Hf284": 0.01}, "spin_on_the_near_atoms_muB": 0.0, "shift_of_the_oxide's_bands_eV_by_distance_from_that_interface": {"4 Å": 0.21, "7 Å": 0.34, "10 Å": 0.47, "13 Å": 0.39, "16 Å": 0.25}}, "r²SCAN": {"oxide_edges_nearest_the_defect_in_the_clean_stack_eV": {"valence": -1.94, "conduction": 2.5}, "those_edges_as_the_layer_of_defects_shifts_them_eV": {"valence": -1.42, "conduction": 3.02}, "peaks_that_it_adds_in_that_gap": "none found", "bader_electrons_gained_by_the_electrode": -0.62, "bader_charges": {"O302": -1.33, "Hf245": 2.71, "Hf139": 2.72, "Hf240": 2.71, "Hf284": 2.73}, "their_changes_from_the_clean_stack": {"Hf245": 0.0, "Hf139": 0.04, "Hf240": -0.02, "Hf284": 0.01}, "spin_on_the_near_atoms_muB": 0.0, "shift_of_the_oxide's_bands_eV_by_distance_from_that_interface": {"4 Å": 0.21, "7 Å": 0.33, "10 Å": 0.45, "13 Å": 0.37, "16 Å": 0.24}}}, "run_times": ["search of the defect's forms with the learned potential PET-MAD (302 atoms): 629 s on 16 vCPUs (AMD EPYC).", "relaxation with r²SCAN, 2 runs (301 atoms): 154 to 859 s each on 16 vCPUs (AMD EPYC, Intel Xeon).", "single point with r²SCAN, 5 runs (301 to 302 atoms): 286 to 1,192 s each on 32 vCPUs (AMD EPYC, Intel Xeon).", "relaxation with r²SCAN, 9 runs (302 atoms): 491 to 2,374 s each on 32 vCPUs (AMD EPYC, Intel Xeon).", "relaxations with a learned potential, and not DFT (302 atoms): 13 s on one shared H100.", "single point with HSE06, 3 runs (301 to 302 atoms): 248 to 264 s each on one H200.", "relaxation with HSE06, 4 runs (301 to 302 atoms): 49 to 94 s each on one H200.", "single point with LAK, 3 runs (301 to 302 atoms): 704 to 962 s each on 32 vCPUs (AMD EPYC)."]}